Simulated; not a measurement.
{"material": "NbC on Si(001)", "family": "metallic compounds on silicon and germanium", "design": {"semiconductor": "Si", "face": "(001)", "contact": "NbC"}, "name": "NbC on Si(001)", "semiconductor": "Si", "semiconductor_face": "(001)", "contact": "NbC", "contact_structure": "rock salt", "contact_space_group": "Fm-3m", "spin": "none, so any magnetic order is left out", "terminating_element": null, "segregated_element": null, "method": "Periodic cells of alternating semiconductor and contact, each with two interfaces and its own orientation of the contact, which takes the strain. The learned potential PET-MAD chose each cell's endings and arrangement. Our DFT code then relaxed all but the semiconductor's middle in r²SCAN (PAW, 480 eV). A barrier joins r²SCAN's Fermi level to the bulk's HSE06 band edges through the electrostatic potential in that middle, with spin–orbit coupling in the valence edge. It and the interface energy are means of the cell's two interfaces. The interface energy is against the bulk semiconductor and the strained contact, whose strain energy is the learned potential's, at the chemical potentials given, which are in the middle of any range that is left free, and against the pure element for any added atoms. That with no reservoir has each cell at the potentials that favour it least, of those that the two crystals allow. A relaxation has settled once its forces are under 0.12 eV/Å and the next step promises under 0.03 eV, or once they are under 0.35 eV/Å and two steps have gained under 0.03 eV.", "check_against_measurements": {"summary": "This method failed its comparison with measurements on such contacts. Against published barriers of 12 compound contacts on Si and Ge, half of them sputtered nitrides and most with one reading, it was 0.30 eV off (root mean square). The difference between two contacts was 0.36 eV off, which is worse than the 0.26 eV of predicting none, and had the right sign in only 7 of 18 pairs that differ by 0.2 eV or more. Three of the nitrides, including the worst miss, had an amorphous layer at the interface, which the calculation lacks, but it fails without them too. SiGe and interface energies are unchecked. So these values are this method's, and aren't known to be a real contact's.", "properties": {}}, "notes": ["with one cell, the barrier is that of the arrangement found, and another search could give a different one", "every interface is clean and at 0 K; the search lets the outer 3 to 4 Å of each crystal mix, which for a reactive metal can take up most or all of the contact, as that may be only 11 Å thick", "the search is short and can miss the lowest arrangement, and the barriers have no image lowering or band bending", "the k-mesh is shifted to leave out the zone's centre, so states at a band's very edge aren't sampled; a negative barrier means that the Fermi level lies in the band, and its size is rough", "VASP supplied the band edges' small steps from the k-mesh to the true extrema, and the spin–orbit shift"], "electron_barrier_eV": 0.22, "hole_barrier_eV": 0.9, "hse06_band_gap_eV": 1.12, "interface_energy_J_per_m2": 1.0, "interface_energy_with_no_reservoir_J_per_m2": 1.88, "values_are": "means over the cells", "cells_without_a_result": 0, "barrier_standard_error_eV": 0.14, "barrier_standard_error_is": "from the 0.14 eV by which such a contact's cells usually scatter", "chemical_potentials_against_the_elements_eV": {"Si": 0.0, "Nb": -0.69, "C": -0.69}, "cells": [{"contact_face": "(111)", "contact_strains_percent": [3.0, -0.9], "area_angstrom2": 44.4, "formula": "C25Nb32Si47", "electron_barrier_eV": 0.22, "hole_barrier_eV": 0.9, "interface_energy_J_per_m2": 1.0, "rough_electron_barriers_at_the_semiconductors_upper_and_lower_faces_from_the_field_in_its_middle_eV": [0.15, 0.29], "depth_of_the_deepest_atom_whose_bonding_differs_from_the_bulks_angstrom": 4.2, "k_mesh": [6, 4, 1], "largest_force_eV_per_angstrom": 0.08, "relaxation_settled": true, "thickest_mixed_layer_angstrom": 0.5, "contact_atoms": 57, "contact_atoms_over_3.6_angstrom_from_the_semiconductors": 38, "structure_from_the_learned_potential": {"lattice_angstrom": [[3.846, 3.846, 0.0], [-7.693, 3.846, 0.0], [1.598, 1.563, 36.225]], "species": ["Nb", "Nb", "Nb", "Nb", "Nb", "C", "C", "C", "C", "C", "Nb", "Nb", "Nb", "Nb", "Nb", "Si", "Si", "Si", "Si", "Nb", "Si", "Si", "Si", "Si", "Si", "Si", "Si", "Si", "Si", "Si", "Si", "Si", "Si", "Si", "Si", "Si", "Si", "Si", "Si", "Si", "Si", "Si", "Si", "Si", "Si", "Si", "Si", "Si", "Si", "Si", "Si", "Si", "Si", "Si", "Si", "Si", "Si", "Si", "Si", "Si", "Nb", "Si", "Si", "Si", "Nb", "Nb", "Nb", "Nb", "Nb", "C", "C", "C", "C", "C", "Nb", "Nb", "Nb", "Nb", "Nb", "C", "C", "C", "C", "C", "Nb", "Nb", "Nb", "Nb", "Nb", "C", "C", "C", "C", "C", "Nb", "Nb", "Nb", "Nb", "Nb", "C", "C", "C", "C", "C"], "cartesian_positions_angstrom": [[1.438, 3.489, -13.89], [-1.656, 2.746, -13.898], [-3.933, 5.015, -13.878], [-7.012, 4.265, -13.884], [-0.855, 5.826, -13.868], [0.917, 5.295, -12.642], [-4.472, 6.819, -12.609], [0.194, 2.215, -12.584], [-2.181, 4.484, -12.554], [-5.211, 3.766, -12.525], [-1.152, 0.96, -11.479], [-0.351, 3.992, -11.473], [-2.687, 6.283, -11.442], [-5.695, 5.537, -11.381], [-3.474, 3.184, -11.313], [-3.742, 4.983, -9.422], [1.012, 4.91, -9.4], [-0.838, 2.551, -9.34], [-1.465, 5.992, -9.095], [-3.908, 7.64, -9.045], [1.741, 1.886, -8.714], [-1.853, 3.969, -7.696], [-5.661, 3.809, -7.405], [1.737, 3.836, -7.416], [-3.71, 3.84, -6.137], [3.842, 3.842, -6.141], [-0.126, 3.86, -6.066], [-3.846, 5.77, -4.76], [0.0, 1.923, -4.76], [0.0, 5.77, -4.76], [-1.923, 1.923, -3.4], [-1.923, 5.77, -3.4], [1.923, 1.923, -3.4], [-1.923, 3.846, -2.04], [-5.77, 3.846, -2.04], [1.923, 3.846, -2.04], [3.846, 3.846, -0.68], [0.0, 3.846, -0.68], [-3.846, 3.846, -0.68], [0.0, 1.923, 0.68], [0.0, 5.77, 0.68], [-3.846, 5.77, 0.68], [-1.923, 5.77, 2.04], [1.923, 1.923, 2.04], [-1.923, 1.923, 2.04], [-5.77, 3.846, 3.4], [1.923, 3.846, 3.4], [-1.923, 3.846, 3.4], [0.0, 3.846, 4.76], [-3.846, 3.846, 4.76], [0.0, 0.0, 4.76], [0.008, 5.764, 6.138], [-3.857, 5.774, 6.134], [-0.005, 1.921, 6.078], [-1.925, 5.776, 7.464], [-1.871, 1.88, 7.491], [1.864, 1.951, 7.482], [-1.923, 3.827, 8.805], [-5.767, 3.866, 8.821], [1.897, 3.824, 8.986], [-0.04, 1.874, 9.617], [-3.832, 3.879, 10.092], [-3.8, 6.944, 10.13], [-0.075, 4.557, 10.135], [1.868, 3.843, 11.93], [-1.189, 3.08, 12.037], [-6.628, 4.623, 12.07], [-4.278, 2.295, 12.152], [-3.556, 5.412, 12.19], [-2.499, 1.772, 13.196], [0.554, 2.581, 13.206], [-1.751, 4.85, 13.264], [-4.075, 7.244, 13.278], [-4.845, 4.118, 13.299], [-0.759, 1.296, 14.521], [0.046, 4.349, 14.54], [-5.356, 5.935, 14.535], [-2.253, 6.678, 14.574], [-3.039, 3.586, 14.578], [-3.576, 5.374, 15.864], [-4.331, 2.286, 15.869], [1.829, 3.852, 15.865], [-6.65, 4.619, 15.862], [-1.243, 3.072, 15.869], [0.539, 2.555, 17.162], [-4.083, 7.161, 17.165], [-1.787, 4.858, 17.16], [-2.548, 1.786, 17.161], [-4.862, 4.086, 17.162], [-5.38, 5.864, 18.449], [-2.308, 6.634, 18.45], [0.002, 4.332, 18.447], [-0.762, 1.254, 18.441], [-3.077, 3.556, 18.45], [-1.287, 3.028, 19.732], [1.784, 3.808, 19.723], [-3.606, 5.34, 19.734], [-4.374, 2.269, 19.739], [-6.681, 4.574, 19.728], [0.503, 2.511, 21.022], [-4.122, 7.119, 21.025], [-1.823, 4.807, 21.026], [-2.591, 1.748, 21.024], [-4.901, 4.042, 21.03]]}, "structure_relaxed_in_r2scan": {"lattice_angstrom": [[3.846, 3.846, 0.0], [-7.693, 3.846, 0.0], [1.701, 1.57, 36.175]], "species": ["Nb", "Nb", "Nb", "Nb", "Nb", "C", "C", "C", "C", "C", "Nb", "Nb", "Nb", "Nb", "Nb", "Si", "Si", "Si", "Si", "Nb", "Si", "Si", "Si", "Si", "Si", "Si", "Si", "Si", "Si", "Si", "Si", "Si", "Si", "Si", "Si", "Si", "Si", "Si", "Si", "Si", "Si", "Si", "Si", "Si", "Si", "Si", "Si", "Si", "Si", "Si", "Si", "Si", "Si", "Si", "Si", "Si", "Si", "Si", "Si", "Si", "Nb", "Si", "Si", "Si", "Nb", "Nb", "Nb", "Nb", "Nb", "C", "C", "C", "C", "C", "Nb", "Nb", "Nb", "Nb", "Nb", "C", "C", "C", "C", "C", "Nb", "Nb", "Nb", "Nb", "Nb", "C", "C", "C", "C", "C", "Nb", "Nb", "Nb", "Nb", "Nb", "C", "C", "C", "C", "C"], "cartesian_positions_angstrom": [[1.41, 3.524, -13.869], [-1.698, 2.767, -13.886], [-3.978, 5.06, -13.853], [-7.056, 4.311, -13.865], [-0.91, 5.851, -13.864], [0.878, 5.316, -12.629], [-4.513, 6.861, -12.598], [0.137, 2.248, -12.599], [-2.216, 4.53, -12.555], [-5.265, 3.801, -12.539], [-1.181, 0.989, -11.44], [-0.399, 4.01, -11.473], [-2.734, 6.342, -11.434], [-5.766, 5.579, -11.367], [-3.51, 3.24, -11.35], [-3.811, 4.996, -9.4], [0.978, 4.929, -9.366], [-0.805, 2.577, -9.284], [-1.516, 5.95, -9.065], [-3.935, 7.651, -8.999], [1.684, 1.917, -8.707], [-1.878, 3.971, -7.667], [-5.659, 3.804, -7.411], [1.744, 3.865, -7.379], [-3.726, 3.838, -6.13], [3.862, 3.838, -6.136], [-0.127, 3.861, -6.056], [-3.846, 5.77, -4.76], [0.0, 1.923, -4.76], [0.0, 5.77, -4.76], [-1.923, 1.923, -3.4], [-1.923, 5.77, -3.4], [1.923, 1.923, -3.4], [-1.923, 3.846, -2.04], [-5.77, 3.846, -2.04], [1.923, 3.846, -2.04], [3.846, 3.846, -0.68], [0.0, 3.846, -0.68], [-3.846, 3.846, -0.68], [0.0, 1.923, 0.68], [0.0, 5.77, 0.68], [-3.846, 5.77, 0.68], [-1.923, 5.77, 2.04], [1.923, 1.923, 2.04], [-1.923, 1.923, 2.04], [-5.77, 3.846, 3.4], [1.923, 3.846, 3.4], [-1.923, 3.846, 3.4], [0.0, 3.846, 4.76], [-3.846, 3.846, 4.76], [0.0, 0.0, 4.76], [0.011, 5.754, 6.123], [-3.861, 5.785, 6.126], [-0.004, 1.922, 6.1], [-1.924, 5.778, 7.443], [-1.894, 1.881, 7.486], [1.884, 1.954, 7.484], [-1.906, 3.825, 8.76], [-5.756, 3.869, 8.792], [1.917, 3.838, 9.038], [0.006, 1.905, 9.638], [-3.813, 3.837, 10.053], [-3.79, 6.959, 10.085], [-0.083, 4.564, 10.1], [1.87, 3.833, 11.934], [-1.19, 3.092, 12.046], [-6.627, 4.631, 12.057], [-4.249, 2.301, 12.135], [-3.538, 5.383, 12.148], [-2.495, 1.769, 13.206], [0.555, 2.564, 13.22], [-1.742, 4.869, 13.256], [-4.066, 7.216, 13.257], [-4.824, 4.125, 13.275], [-0.748, 1.283, 14.504], [0.048, 4.346, 14.518], [-5.346, 5.898, 14.543], [-2.244, 6.676, 14.536], [-3.024, 3.595, 14.561], [-3.549, 5.374, 15.836], [-4.313, 2.293, 15.84], [1.834, 3.84, 15.824], [-6.631, 4.609, 15.828], [-1.234, 3.068, 15.833], [0.56, 2.563, 17.168], [-4.059, 7.169, 17.15], [-1.758, 4.856, 17.157], [-2.514, 1.775, 17.163], [-4.84, 4.088, 17.174], [-5.344, 5.876, 18.418], [-2.278, 6.645, 18.422], [0.034, 4.343, 18.415], [-0.732, 1.266, 18.416], [-3.044, 3.57, 18.421], [-1.248, 3.041, 19.671], [1.826, 3.809, 19.671], [-3.562, 5.363, 19.68], [-4.324, 2.272, 19.675], [-6.65, 4.59, 19.675], [0.548, 2.54, 20.997], [-4.073, 7.15, 21.001], [-1.772, 4.846, 21.011], [-2.544, 1.776, 20.997], [-4.846, 4.077, 21.003]]}}], "notes_on_the_results": {"notes": ["the search could add or remove atoms at the chemical potentials given, as if from a reservoir, and the interface energy includes what that gained; had the two crystals been their only source, with pure elements left over, the same cells would give 1.88 J/m², or less if those elements reacted in turn"]}, "run_times": ["structure search with the learned potential PET-MAD, 4 runs (104 to 200 atoms): 337 to 709 s each on 16 vCPUs (AMD EPYC, Intel Xeon).", "r²SCAN relaxation in our DFT code (104 atoms): 225 s on 16 vCPUs (AMD EPYC).", "r²SCAN single point in our DFT code (104 atoms): 228 s on 16 vCPUs (AMD EPYC)."]}